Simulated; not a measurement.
{"series": "decomposition of an adsorbed fragment, as the site changes (reaction: Al(CH₃)₂* → AlCH₃* + CH₃*; crystal: Ge; face: (001)-2×1; cover of the other sites: none; other atom's group: CH₃)", "what_changes": "the site", "about": "These values are gathered from the members' own records, and the series may have further members that aren't given here. A pair of members is compared in the methods that have both. The methods disagree on it if two put it in opposite orders, each by more than any stated margin, and it's otherwise too close to tell if one is within that margin. Signs are counted likewise. A percentage is null where the mean size is within the margin. Agreement between methods doesn't show that they're right.", "quantities": [{"quantity": "the barrier from the lowest earlier minimum on the surface to the saddle, in eV", "methods_and_checks": ["Plane-wave PAW DFT on slabs in the DFT code, with no zero-point terms. A learned potential proposed the structures, r²SCAN+rVV10 converged them, and any other method is a single point on those. This sort of step missed our check against measurements. Against a barrier that we estimated from the measured lifetime of SiH₃ on Si(001) and an assumed prefactor, with zero-point terms added and the lowest of our mechanisms, r²SCAN+rVV10 was 0.34 eV too low (36% of its size). On the same structures the error was 0.34 eV (37%) in HSE06-D3(BJ), 0.53 eV (56%) in rev-vdW-DF2, 0.40 eV (43%) in RPBE. RPBE has no dispersion term, so can put a state that dispersion binds, as it does a large adsorbed molecule, far too high. The methods' agreement is therefore also counted without it."], "members": [{"member": "at neighbouring atoms of two dimers in one row (Ge–Al(CH₃)₂ and Ge–CH₃)", "note": "Its own record lists a doubt. ", "r²SCAN+rVV10": 0.71, "HSE06-D3(BJ)": 0.74, "rev-vdW-DF2": 0.62, "RPBE": 0.67}, {"member": "at the two atoms of one dimer (Ge–Al(CH₃)₂ and Ge–CH₃)", "note": "Its own record lists a doubt.", "r²SCAN+rVV10": 0.61, "HSE06-D3(BJ)": 0.62, "rev-vdW-DF2": 0.63, "RPBE": 0.82}], "agreement": {"margin": 0.03, "all methods but RPBE": {"on_each_member's_sign": {"agree": 2, "disagree": 0}, "on_each_pair's_order": {"agree": 0, "disagree": 0, "too_close_to_tell": 1}}, "all methods": {"on_each_member's_sign": {"agree": 2, "disagree": 0}, "on_each_pair's_order": {"agree": 0, "disagree": 1}}, "HSE06-D3(BJ) against r²SCAN+rVV10": {"on_each_member's_sign": {"agree": 2, "disagree": 0}, "on_each_pair's_order": {"agree": 1, "disagree": 0}, "mean_difference": 0.02, "mean_absolute_difference_as_percent_of_the_mean_size": 3.0, "mean_absolute_difference_in_changes_between_members_as_percent_of_their_mean_size": 20.0}, "rev-vdW-DF2 against r²SCAN+rVV10": {"on_each_member's_sign": {"agree": 2, "disagree": 0}, "on_each_pair's_order": {"agree": 0, "disagree": 0, "too_close_to_tell": 1}, "mean_difference": -0.035, "mean_absolute_difference_as_percent_of_the_mean_size": 8.3, "mean_absolute_difference_in_changes_between_members_as_percent_of_their_mean_size": 110.0}, "RPBE against r²SCAN+rVV10": {"on_each_member's_sign": {"agree": 2, "disagree": 0}, "on_each_pair's_order": {"agree": 0, "disagree": 1}, "mean_difference": 0.085, "mean_absolute_difference_as_percent_of_the_mean_size": 18.9, "mean_absolute_difference_in_changes_between_members_as_percent_of_their_mean_size": 250.0}}}, {"quantity": "the largest rise on the whole way from the reactants to the products, any desorption included, in eV", "methods_and_checks": ["Plane-wave PAW DFT on slabs in the DFT code, with no zero-point terms. A learned potential proposed the structures, r²SCAN+rVV10 converged them, and any other method is a single point on those. This sort of step missed our check against measurements. Against a barrier that we estimated from the measured lifetime of SiH₃ on Si(001) and an assumed prefactor, with zero-point terms added and the lowest of our mechanisms, r²SCAN+rVV10 was 0.34 eV too low (36% of its size). On the same structures the error was 0.34 eV (37%) in HSE06-D3(BJ), 0.53 eV (56%) in rev-vdW-DF2, 0.40 eV (43%) in RPBE. RPBE has no dispersion term, so can put a state that dispersion binds, as it does a large adsorbed molecule, far too high. The methods' agreement is therefore also counted without it."], "members": [{"member": "at neighbouring atoms of two dimers in one row (Ge–Al(CH₃)₂ and Ge–CH₃)", "note": "Its own record lists a doubt. ", "r²SCAN+rVV10": 0.71, "HSE06-D3(BJ)": 0.74, "rev-vdW-DF2": 0.62, "RPBE": 0.67}, {"member": "at the two atoms of one dimer (Ge–Al(CH₃)₂ and Ge–CH₃)", "note": "Its own record lists a doubt.", "r²SCAN+rVV10": 0.61, "HSE06-D3(BJ)": 0.62, "rev-vdW-DF2": 0.63, "RPBE": 0.82}], "agreement": {"margin": 0.03, "all methods but RPBE": {"on_each_member's_sign": {"agree": 2, "disagree": 0}, "on_each_pair's_order": {"agree": 0, "disagree": 0, "too_close_to_tell": 1}}, "all methods": {"on_each_member's_sign": {"agree": 2, "disagree": 0}, "on_each_pair's_order": {"agree": 0, "disagree": 1}}, "HSE06-D3(BJ) against r²SCAN+rVV10": {"on_each_member's_sign": {"agree": 2, "disagree": 0}, "on_each_pair's_order": {"agree": 1, "disagree": 0}, "mean_difference": 0.02, "mean_absolute_difference_as_percent_of_the_mean_size": 3.0, "mean_absolute_difference_in_changes_between_members_as_percent_of_their_mean_size": 20.0}, "rev-vdW-DF2 against r²SCAN+rVV10": {"on_each_member's_sign": {"agree": 2, "disagree": 0}, "on_each_pair's_order": {"agree": 0, "disagree": 0, "too_close_to_tell": 1}, "mean_difference": -0.035, "mean_absolute_difference_as_percent_of_the_mean_size": 8.3, "mean_absolute_difference_in_changes_between_members_as_percent_of_their_mean_size": 110.0}, "RPBE against r²SCAN+rVV10": {"on_each_member's_sign": {"agree": 2, "disagree": 0}, "on_each_pair's_order": {"agree": 0, "disagree": 1}, "mean_difference": 0.085, "mean_absolute_difference_as_percent_of_the_mean_size": 18.9, "mean_absolute_difference_in_changes_between_members_as_percent_of_their_mean_size": 250.0}}}, {"quantity": "the reaction energy, in eV"}]}